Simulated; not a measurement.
{"series": "Si3H8* → SiH3SiH2SiH2* + H* on tetragonal WSi₂(112)", "what_changes": "the layer that covers the face", "about": "These values are gathered from the members' own records, and the series may have further members that aren't given here. A pair of members is compared in the methods that have both. The methods disagree on it if two put it in opposite orders, each by more than any stated margin, and it's otherwise too close to tell if one is within that margin. Signs are counted likewise. A percentage is null where the mean size is within the margin. Agreement between methods doesn't show that they're right.", "quantities": [{"quantity": "the top above the free molecule, in eV", "methods_and_checks": ["Plane-wave PAW DFT. rev-vdW-DF2 made the structures and vibrations, from starts that learned potentials proposed, and r²SCAN+rVV10, optB88-vdW and RPBE are single points on those structures. optB88-vdW is close kin to rev-vdW-DF2, so their agreement shows little. RPBE has no dispersion, so it binds large fragments too weakly, to the slab and to each other. A star marks what is adsorbed. Energies are electronic, with no zero-point energy unless they say so. PET-MAD ran with D3 dispersion. A covered cell keeps its whole layer, and no barrier to getting through that is counted. Against 15 barriers of small molecules on Ru, Rh, Ir and NiAl, derived from measurements (three are those of functionals that match molecular beams, one of them RPBE), the mean absolute error was 0.41 eV (46% of the mean size) in rev-vdW-DF2, 0.50 (55%) in r²SCAN+rVV10, 0.35 (39%) in optB88-vdW and 0.16 (18%) in RPBE. On average rev-vdW-DF2 put the 7 from the gas 0.56 eV (77%) too low, the 5 splittings on the surface 0.29 eV (31%) too low and the 3 recombinations 0.28 eV (22%) too high. In rev-vdW-DF2, 29 differences between them of over 0.2 eV (0.87 on average) were 58% off, and 86% had the right sign. So rev-vdW-DF2 missed our pass mark (0.2 eV and 25%, with differences under 50% off and 85% right in sign). RPBE met it. Trends between faces are barely tested. No measured case had a halogen, a precursor or a large ligand, or was on Mo or a silicide. That check is of clean faces. Among spectators only two values were checked, water's binding among O on Ru and CO's barrier to burning among O on Rh (with 0.44 of a layer, against the measured 0.5), and the mean absolute error was 0.18 eV (20% of the mean size) in rev-vdW-DF2, 0.33 (37%) in r²SCAN+rVV10, 0.18 (21%) in optB88-vdW and 0.27 (30%) in RPBE. These are too few for a pass."], "members": [{"member": "none", "rev-vdW-DF2": -0.28, "r²SCAN+rVV10": -0.25, "optB88-vdW": -0.28, "RPBE": 0.7}, {"member": "N(CH3)2*, 5 in the cell, or 4.0 a nm²", "rev-vdW-DF2": 0.31, "r²SCAN+rVV10": 0.29, "optB88-vdW": 0.21, "RPBE": 1.68}, {"member": "CH3*, 6 in the cell, or 4.8 a nm²", "rev-vdW-DF2": 0.44, "r²SCAN+rVV10": 0.41, "optB88-vdW": 0.37, "RPBE": 1.64}, {"member": "Br*, 8 in the cell, or 6.4 a nm²", "note": "The saddle's mode hardly changes the reacting Si–H distance, so it's mainly another motion, such as a turn, a slide or an approach to the slab. Its own record lists doubts. ", "rev-vdW-DF2": 0.68, "r²SCAN+rVV10": 0.64, "optB88-vdW": 0.81, "RPBE": 2.32}, {"member": "Cl*, 10 in the cell, or 8.0 a nm²", "note": "Its own record lists doubts. ", "r²SCAN+rVV10": 0.34, "optB88-vdW": 0.31, "RPBE": 1.86}, {"member": "CO*, 12 in the cell, or 9.6 a nm²", "note": "On the lowest proposed path DFT couldn't converge this step's saddle, so the barrier is only an estimate, which may be too high or too low. Its own record lists doubts. ", "rev-vdW-DF2": 0.7, "r²SCAN+rVV10": 0.81, "optB88-vdW": 0.75, "RPBE": 1.92}, {"member": "Si*, 12 in the cell, or 9.6 a nm²", "note": "Its own record lists doubts.", "rev-vdW-DF2": -0.4, "r²SCAN+rVV10": -0.31, "optB88-vdW": -0.41, "RPBE": 0.96}, {"member": "O*, 16 in the cell, or 12.9 a nm²", "note": "Its own record lists doubts.", "rev-vdW-DF2": 0.46, "r²SCAN+rVV10": 0.4, "optB88-vdW": 0.36, "RPBE": 1.75}, {"member": "F*, 18 in the cell, or 14.5 a nm²", "note": "Its own record lists doubts. ", "r²SCAN+rVV10": 1.23, "optB88-vdW": 1.2, "RPBE": 2.62}, {"member": "Si*, 18 in the cell, or 14.5 a nm²", "note": "Its own record lists doubts.", "rev-vdW-DF2": -0.17, "r²SCAN+rVV10": -0.15, "optB88-vdW": -0.21, "RPBE": 0.73}, {"member": "W*, 23 in the cell, or 18.5 a nm²", "note": "On the lowest proposed path DFT found no saddle, and its start relaxed straight to the products. Its own record lists doubts.", "r²SCAN+rVV10": -7.77, "optB88-vdW": -6.51, "RPBE": -5.59}]}]}